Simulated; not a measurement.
{"formula": "Ba2La4As3O2", "space_group": "I4/mmm", "property": "orbital make-up of the electronic states", "method": {"name": "r²SCAN+rVV10, with Löwdin's projections of the states", "program": "our DFT code", "known_error": "In our tests on 61 crystals, our DFT code and VASP agreed within 0.05 eV on a centre and 1 point on a share nine times in ten, but another choice of orbitals often changes a share by 10 to 60% of itself, and typically moves a centre by 0.1 eV, or by 0.3 for an early metal's d and 0.7 for a metal's p."}, "notes": ["Our DFT code projects the states on free atoms' orbitals, made orthogonal by Löwdin's method, and our own script averages over energy, so counts and shares are approximate.", "A shell's centre is the mean energy of the middle 80% of its filled states, over all its element's atoms, and its marks are the means around their 10% and 90% points. Its count includes its share of the bonds, so a formally empty shell has one too.", "What a shell has below the lowest energy that is counted, as in the 2s bands of N, O and F, is left out, so its count can be short.", "Energies are from the Fermi level, and states are counted down to −12 eV, or −17 for Ba 5p and As 4s. A shell may have gaps between its marks, so its centre is a mean and needn't be a level. Weight in a distant band can pull a mark far out, and the centre too.", "Densities of states are of both spins, and are converged to about 5%, except beside narrow peaks and in dips. Those at the Fermi level are averaged over about 0.1 eV, so beside a steep edge they take in its tail.", "The rest of the states lies in shells that aren't named, such as most elements' outer s, or in no orbital, as between the atoms. Most metals' empty p shells aren't projected on, so their neighbours' counts and shares take in part of that weight.", "The empty d shell of Ba is projected on for the shares, and not for the counts.", "The d shells of Ba and La are wide enough to take in part of the neighbours' states, so their weight in the filled states and at the Fermi level can be too high.", "The f shell of La is empty in the free atom, so its count is mixed in from other states, and its weight in the filled states and at the Fermi level depends much on the projection.", "These states are calculated without spin–orbit coupling, which would split Ba 5p."], "values": {"filled_shells": {"Ba 5p": {"electrons_per_atom": 5.9, "centre_eV": -14.31, "lower_mark_eV": -14.5, "upper_mark_eV": -14.0}, "La 5d": {"electrons_per_atom": 1.9, "centre_eV": -2.79, "lower_mark_eV": -7.2, "upper_mark_eV": -0.3}, "La 4f": {"electrons_per_atom": 0.2, "centre_eV": -2.83, "lower_mark_eV": -5.4, "upper_mark_eV": -0.3}, "As 4s": {"electrons_per_atom": 1.6, "centre_eV": -10.47, "lower_mark_eV": -11.0, "upper_mark_eV": -10.3}, "As 4p": {"electrons_per_atom": 4.1, "centre_eV": -2.52, "lower_mark_eV": -3.4, "upper_mark_eV": -1.9}, "O 2p": {"electrons_per_atom": 4.8, "centre_eV": -4.97, "lower_mark_eV": -5.7, "upper_mark_eV": -4.2}}, "states_at_the_fermi_level_per_eV_per_atom": 0.28, "mean_states_per_eV_per_atom_in_ranges_from_the_fermi_level": {"−1.5 to 0 eV": 0.18, "−0.3 to 0 eV": 0.34, "0 to 0.3 eV": 0.26, "0 to 1.5 eV": 0.78}, "shares_at_the_fermi_level_percent": {"La 5d": 66, "Ba 5d": 17, "La 4f": 8, "As 4p": 3, "O 2p": 1, "the rest": 4}, "states_at_the_fermi_level_per_eV_per_atom_of_its_element": {"Ba 5d": 0.27, "La 5d": 0.52, "La 4f": 0.06, "As 4s": 0.002, "As 4p": 0.033, "O 2p": 0.016}}, "structure": {"cell": {"a": 4.835, "c": 25.589}, "sites": [["Ba", "4e", 0, 0, 0.3008], ["La", "8g", 0, 0.5, 0.077], ["As", "2a", 0, 0, 0], ["As", "4e", 0, 0, 0.1654], ["O", "4e", 0, 0, 0.4039]], "relaxed_in": "r²SCAN+rVV10", "starting_structure": "a calculated one from the Alexandria database"}, "ground_state": {"method": "r²SCAN+rVV10", "program": "our DFT code", "energy_above_hull_meV_per_atom": 39, "magnetic_order": "none"}, "notes_on_the_results": {"notes": ["Within 1.5 eV of the Fermi level the density of states, per eV and atom and averaged over about 0.1 eV, is highest (1.35) at +1.45 eV. Unaveraged, it is under 0.002, as in a gap or a very light band, from about −1.43 to −1.13 eV."]}, "run_times": {"this_property": ["Our DFT code, r²SCAN+rVV10 single point with density of states, 2 runs (11 atoms, 8×8×8 k-mesh, 14×14×14 k-mesh for the density of states): 42 s each on 16 vCPUs (AMD EPYC).", "Of these, the runs added for the analysis of the shells (methods run: r²SCAN+rVV10) used 11 vCPU-minutes.", "Of these, the runs added for the analysis of the Fermi level (methods run: r²SCAN+rVV10) used 11 vCPU-minutes.", "A calculation may also rest on runs that weren't added for it."]}}